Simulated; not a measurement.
{"formula": "Dy3ONS2", "space_group": "C2/m", "property": "relaxed structure and formation energy", "method": {"name": "r²SCAN", "program": "our DFT code", "known_error": "On compounds of trivalent lanthanides with 4f in the core in our tests, it missed measured volumes by 1.5% and five formation enthalpies by 0.1 eV per atom on average. Its competing phases and elements may have used any of our builds. Put on one zero, their energies agreed within 0.13 meV per atom in nine of ten, but about one magnetic run in fifty ended in another state."}, "notes": ["A learned potential took the relaxation's first steps, and DFT finished it. No distortion of lower symmetry was looked for, except any that an order of spins or orbitals brings, so the crystal may be unstable against one.", "The hull is built from a list of measured and predicted phases of these elements, in the same method. Most of those were relaxed by a learned potential and then loosely by DFT, which in a few left the potential's cell as it was.", "A label such as Dy1 counts that element's sites, in the structure's order.", "Our list of phases has no other structure of this formula, so none was compared.", "Dy is calculated as trivalent, with its 4f electrons held in the core, so their moment and levels are left out. Its PAW file is pslibrary's, regenerated with an added f projector that was set by agreement with VASP.", "Holding 4f in the core leaves false steps in formation energy from one lanthanide to the next. In our tests against measurement, and relative to La₂O₃, the sesquioxides in plain r²SCAN are bound too weakly by 0.4 eV for each Pr, 0.25 for Nd and 0.1 for Sm, and too strongly by up to 0.1 for Tb to Er and 0.2 for Tm. Gd's and Lu's, with 4f in the valence, are 0.15 and 0.2 too weak on that scale. The steps are smaller in alloys. The energy above the hull mostly cancels these steps. A frozen 4f shell overstates the lanthanides' contraction. In our r²SCAN tests against measured cells, insulators' volumes were typically 2% too large with Pr or Nd and 1 to 2% too small with Dy to Tm, against 0.5% too large with Y, La or Lu.", "The gap in r²SCAN is usually too narrow, but the 4f levels that are left out, above all Pr's and Tb's, can really lie inside a wide gap, and make the real one narrower still."], "structure": {"cell": {"a": 15.109, "b": 3.814, "c": 9.506, "beta": 99.61}, "sites": [["Dy", "4i", 0.0526, 0, 0.2631], ["Dy", "4i", 0.1966, 0, 0.6721], ["Dy", "4i", 0.3896, 0, 0.0552], ["O", "4i", 0.4601, 0, 0.8613], ["N", "4i", 0.095, 0, 0.8059], ["S", "4i", 0.2151, 0, 0.1519], ["S", "4i", 0.3653, 0, 0.5295]], "relaxed_in": "r²SCAN", "before_relaxation": {"source": "a calculated one, made by putting other elements into a structure from the Materials Project or the Crystallography Open Database and relaxing it with the learned potential PET-OMat", "space_group": "C2/m", "cell": {"a": 15.207, "b": 3.832, "c": 9.539, "beta": 99.98}, "sites": [["Dy", "4i", 0.0535, 0, 0.2631], ["Dy", "4i", 0.1956, 0, 0.6718], ["Dy", "4i", 0.3898, 0, 0.056], ["O", "4i", 0.4597, 0, 0.8612], ["N", "4i", 0.0942, 0, 0.805], ["S", "4i", 0.2158, 0, 0.1525], ["S", "4i", 0.3643, 0, 0.53]]}}, "values": {"formation_energy_eV_per_atom": -2.717, "energy_above_hull_meV_per_atom": 7, "band_gap_eV": 2.55, "gap_is_direct": false, "least_direct_gap_eV": 2.65, "density_g_per_cm3": 7.15, "volume_Å3_per_atom": 19.29, "magnetic_order_without_4f_moments": "none", "dimensions_of_bonding": 3, "is_polar": false, "nearest_neighbours_Å": {"Dy–N": 2.15, "Dy–O": 2.24, "Dy–S": 2.73}, "neighbours": {"Dy1": "1 N at 2.22 Å, 2 O at 2.24 Å and 3 S (1 at 2.83 and 2 at 2.87 Å)", "Dy2": "1 N at 2.15 Å and 5 S (2 at 2.73, 2 at 2.75 and 1 at 3.08 Å) [DyNS₅ octahedron, uneven bonds, angles 84 to 103°]", "Dy3": "2 O at 2.28 Å, 2 N at 2.31 Å and 3 S (1 at 2.93 and 2 at 3.00 Å)", "O": "4 Dy (2 at 2.24 and 2 at 2.28 Å)", "N": "4 Dy (1 at 2.15, 1 at 2.22 and 2 at 2.31 Å)", "S1": "6 Dy at 2.73 to 3.00 Å", "S2": "5 Dy (2 at 2.75, 2 at 2.87 and 1 at 3.08 Å)"}, "shortest_distances_of_other_pairs_Å": {"Dy–Dy": 3.46}, "lowest_mixture_of_other_formulas": [{"formula": "Dy4N2S3", "space_group": "C2/m", "share_of_atoms": 0.643, "formation_energy_eV_per_atom": -2.261, "structure_is_by_analogy": true}, {"formula": "Dy2O2S", "space_group": "P-3m1", "share_of_atoms": 0.357, "formation_energy_eV_per_atom": -3.559, "structure_is_from": "the Materials Project"}], "energy_above_that_mixture_meV_per_atom": 7}, "notes_on_the_results": {"notes": ["Through its 2 O, 1 N and 3 S, Dy1 shares edges with 9 Dy, and corners with 4 Dy (Dy–N/S–Dy 127 to 176°). Through its 1 N and 5 S, Dy2 shares edges with 10 Dy, and corners with 5 Dy (Dy–N/S–Dy 127 to 175°). Through its 2 O, 2 N and 3 S, Dy3 shares edges with 12 Dy, and corners with 3 Dy.", "The formation energy is relative to hcp Dy (taken without spin, though weak 5d moments would lower that metal by about 20 meV per atom in r²SCAN with 4f frozen), O₂ molecules, N₂ molecules and orthorhombic S₈.", "No moments survive from a start with parallel spins.", "The band gap is indirect, from the zone-boundary point k = (0, 0, 0.5) to the zone-boundary point k = (1, 0, 0). The least direct gap lies at a point near k = (0.12, 0, −0.15). Here k is in the reciprocal axes of the conventional cell."]}, "run_times": {"relaxation_and_ground_state": ["The learned potential PET-OMat, first guess at the structure, which DFT may not use (14 atoms): 7 s on 4 vCPUs (AMD EPYC).", "Our DFT code, r²SCAN single point, 2 runs (14 atoms): 20 s (36 k-points, spin-polarised) and 40 s (144 k-points) on 4 vCPUs (Intel Xeon).", "Our DFT code, r²SCAN relaxation (14 atoms, 36 k-points, 6 steps): 10 s on 16 vCPUs (Intel Xeon).", "Our DFT code, r²SCAN single point with band energies (14 atoms, 36 k-points, bands at 99 k-points): 17 s on 16 vCPUs (Intel Xeon).", "Our DFT code, r²SCAN single point with band energies, 2 runs (14 atoms, 36 k-points): 20 s (bands at 29 k-points) and 25 s (bands at 37 k-points) on 4 vCPUs (Intel Xeon).", "Together these used 15 vCPU-minutes."]}}